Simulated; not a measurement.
{"formula": "AuSbOS", "space_group": "P2_1", "property": "Mössbauer parameters", "of": {"nucleus": "121Sb"}, "method": {"name": "r²SCAN", "program": "dft", "known_error": "In our tests its isomer shifts missed 16 measured ones by 0.5 mm/s on average, and its quadrupole couplings missed 83 measured ones of various elements, three of them Sb's, by 10% in the median."}, "notes": ["The parameters are for atoms at rest. Velocities are for the γ ray of 37.13 keV. The coupling is eQVzz, for the ground level's tabulated quadrupole moment Q of −543 mb (Stone, IAEA, INDC(NDS)-0833, 2021). A site's number counts its element's sites in the structure's order.", "The isomer shift is against InSb, from the density at the nucleus by a straight line that is fitted to the measured shifts of 16 sites. In our tests that line put InSb itself at +0.47 mm/s, and not at zero. How well it ranks similar crystals hasn't been tested.", "Spin–orbit coupling is left out, which can move the gradients at and beside Au and Sb. In our tests it moved some heavy elements' by next to nothing, and Bi's in Bi₂Se₃ by over half.", "The remaining notes are on the crystal's structure and ground state.", "In our tests on compounds of Rh, Ir, Pd, Pt or Au with oxygen or a halogen, the gap in r²SCAN was typically 30 to 50% narrower than HSE06's, which may itself be too wide.", "With spin–orbit coupling a gap in r²SCAN is usually too narrow, so it needn't be nearer the real one than the gap without."], "caution": "The crystal's structure or ground state is in some doubt; see the notes after the results.", "structure": {"cell": {"a": 6.814, "b": 4.277, "c": 13.51, "beta": 102.5}, "sites": [["Au", "2a", 0.0589, 0, 0.1747], ["Au", "2a", 0.3298, 0.2059, -0.0047], ["Sb", "2a", 0.0282, 0.2358, 0.4083], ["Sb", "2a", 0.4317, 0.3714, 0.7138], ["O", "2a", 0.0142, 0.2018, 0.5553], ["O", "2a", 0.2629, 0.7151, 0.6438], ["S", "2a", 0.2046, 0.1693, 0.8225], ["S", "2a", 0.3538, 0.2556, 0.1675]], "relaxed_in": "r²SCAN", "starting_structure": "a calculated one from the Open Quantum Materials Database"}, "values": {"sites": {"Sb1": {"isomer_shift_mm_per_s": -3.17, "quadrupole_coupling_mm_per_s": 16.34, "Vzz_1e21_V_per_m2": -37.3, "asymmetry": 0.43, "Vzz_axis": "at 47° to its shortest bond (to O)"}, "Sb2": {"isomer_shift_mm_per_s": -4.56, "quadrupole_coupling_mm_per_s": 12.51, "Vzz_1e21_V_per_m2": -28.5, "asymmetry": 0.09, "Vzz_axis": "at 63° to its shortest bond (to O)"}}, "mean_isomer_shift_mm_per_s": -3.87}, "ground_state": {"method": "r²SCAN", "program": "dft", "energy_above_hull_meV_per_atom": 49, "magnetic_order": "none"}, "notes_on_the_results": {"notes": ["By Löwdin's projections, Sb1's valence shell holds 1.69 s and 1.95 p electrons, of which the p orbital along the axis of Vzz holds 0.88 electrons, and the two across it 0.53 each on average; Sb2's valence shell holds 1.79 s and 2.22 p electrons, of which the p orbital along the axis of Vzz holds 0.96 electrons, and the two across it 0.63 each on average. These counts move charge from anions to cations, so they compare only between sites with like neighbours, and to about 0.03 electron. In our tests such counts followed large changes of a gradient, but not always those of about 10%. In a few test crystals an s electron was worth about −19 mm/s of shift, and a p electron +1.", "The remaining notes are on the crystal's structure and ground state.", "The crystal's relaxation moved far from the starting structure."]}, "run_times": {"this_property": ["r²SCAN single point with electric field gradients (16 atoms, 120 k-points): 16 s on 16 vCPUs (AMD EPYC).", "r²SCAN single point (16 atoms, 120 k-points): 26 s on 16 vCPUs (AMD EPYC).", "Together these used 11 vCPU-minutes."]}}